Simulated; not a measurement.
{"formula": "Y4SiPSe2", "space_group": "P2/m", "property": "relaxed structure and formation energy", "method": {"name": "r²SCAN", "program": "dft", "known_error": "On compounds other than oxides and halides in our tests, it missed measured formation enthalpies by 0.06 eV per atom and volumes by 1.6% on average. Its competing phases and elements may have used any of our builds. Put on one zero, their energies agreed within 0.13 meV per atom in nine of ten, but about one magnetic run in fifty ended in another state."}, "notes": ["A learned potential took the relaxation's first steps, and DFT finished it. No distortion of lower symmetry was looked for, except any that an order of spins or orbitals brings, so the crystal may be unstable against one.", "The hull is built from a list of measured and predicted phases of these elements, in the same method. Most of those were relaxed by a learned potential and then loosely by DFT, which in a few left the potential's cell as it was.", "In our tests the cohesive energies of 22 transition metals missed by 0.4 eV per atom on average, and a compound carries its elements' errors in proportion.", "The states at the Fermi level are averaged over about 0.1 eV.", "A label such as Y1 counts that element's sites, in the structure's order.", "The formation energy is relative to hcp Y (ferromagnetic in r²SCAN, unlike the real metal; the moments lower that metal by about 40 meV per Y atom), diamond Si, black P (measured enthalpies usually start from red P or else from white P, which lies higher) and trigonal Se.", "Our list of phases has no other structure of this formula, so none was compared."], "structure": {"cell": {"a": 7.057, "b": 4.076, "c": 7.12, "beta": 109.3}, "sites": [["Y", "2m", 0.2559, 0, 0.7689], ["Y", "2n", 0.2447, 0.5, 0.2337], ["Si", "1a", 0, 0, 0], ["P", "1e", 0.5, 0.5, 0], ["Se", "1f", 0, 0.5, 0.5], ["Se", "1g", 0.5, 0, 0.5]], "relaxed_in": "r²SCAN", "before_relaxation": {"source": "a calculated one from the Alexandria database", "space_group": "P2/m", "cell": {"a": 7.064, "b": 4.078, "c": 7.126, "beta": 109.24}, "sites": [["Y", "2m", 0.2565, 0, 0.7691], ["Y", "2n", 0.2449, 0.5, 0.2338], ["Si", "1a", 0, 0, 0], ["P", "1e", 0.5, 0.5, 0], ["Se", "1f", 0, 0.5, 0.5], ["Se", "1g", 0.5, 0, 0.5]]}}, "values": {"formation_energy_eV_per_atom": -1.797, "energy_above_hull_meV_per_atom": 0, "cohesive_energy_eV_per_atom": 5.5, "band_gap_eV": 0.0, "states_at_fermi_level_per_eV_per_atom": 0.22, "unenhanced_sommerfeld_coefficient_mJ_per_K2_per_mol_of_atoms": 0.53, "density_g_per_cm3": 4.92, "volume_Å3_per_atom": 24.16, "magnetic_order": "none", "dimensions_of_bonding": 3, "is_polar": false, "nearest_neighbours_Å": {"Y–P": 2.82, "Y–Si": 2.82, "Y–Se": 2.96}, "neighbours": {"Y1": "1 Si at 2.82 Å, 2 P at 2.82 Å and 3 Se at 2.97 Å", "Y2": "1 P at 2.83 Å, 2 Si at 2.83 Å and 3 Se at 2.96 Å [YPSe₃, with angles of 87, 90 and 177°]", "Si": "6 Y (2 at 2.82 and 4 at 2.83 Å) [octahedron]", "P": "6 Y (4 at 2.82 and 2 at 2.83 Å)", "Se1": "6 Y (2 at 2.96 and 4 at 2.97 Å)", "Se2": "6 Y (4 at 2.96 and 2 at 2.97 Å)"}, "shortest_distances_of_other_pairs_Å": {"Y–Y": 3.9}, "lowest_mixture_of_other_formulas": [{"formula": "Y3SiSe2", "space_group": "Immm", "share_of_atoms": 0.562, "formation_energy_eV_per_atom": -1.754, "structure_is_by_analogy": true}, {"formula": "Y3P2Se", "space_group": "P-3m1", "share_of_atoms": 0.375, "formation_energy_eV_per_atom": -2.01, "structure_is_from": "OQMD"}, {"formula": "YSi", "space_group": "Cmcm", "share_of_atoms": 0.062, "formation_energy_eV_per_atom": -0.9, "structure_is_from": "the Materials Project"}], "energy_above_that_mixture_meV_per_atom": -1}, "notes_on_the_results": {"notes": ["Through its 2 P and 3 Se, Y1 shares edges with 8 Y, and corners with 9 Y (Y–P/Se–Y 87 to 180°). Through its 1 P and 3 Se, Y2 shares edges with 5 Y, and corners with 10 Y (Y–P/Se–Y 87 to 180°). That count leaves out Si.", "No lower state came from starting with parallel spins."]}, "run_times": {"relaxation_and_ground_state": ["The learned potential PET-MAD, first guess at the structure, which DFT may not use (8 atoms): 10 s on 4 vCPUs (AMD EPYC).", "r²SCAN single point, 4 runs (8 atoms): from 11 s (168 k-points, light settings) to 19 s (168 k-points, spin-polarised, light settings) on 4 vCPUs (AMD EPYC), summing to 60 s.", "r²SCAN single point (8 atoms, 432 k-points): 8 s on 16 vCPUs (AMD EPYC).", "r²SCAN relaxation (8 atoms, 224 k-points, 4 steps): 11 s on 16 vCPUs (AMD EPYC).", "r²SCAN single point with band energies (8 atoms, 240 k-points, bands at 324 k-points): 12 s on 16 vCPUs (AMD EPYC).", "Together these used 13 vCPU-minutes."]}}